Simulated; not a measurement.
{"formula": "Na5V3F14", "space_group": "Cccm", "property": "electronic permittivity and Born charges", "method": {"name": "HSE06 perturbation theory, with the ions held, on the structure from r²SCAN+U (U = 1 eV on V), in its magnetic order", "program": "dft", "known_error": "In our tests of HSE06 on 15 magnetic insulators, beside four in which it gave no value or didn't finish, the electronic permittivity was typically 6% from the measured one, and no crystal's mean error was much over 10%, except in two compounds of Eu, whose values were 20 and 51% too high."}, "notes": ["The indices and the reflectance, at normal incidence, hold well below the gap and above the vibrations, and the polarisability is by Clausius and Mossotti's relation. A single permittivity is a mean over directions, and the single index and the reflectance follow from the mean electronic permittivity. The principal indices are listed lowest first, and the birefringence is their spread.", "Tensors have x along a and y in the plane of a and b, and a Born tensor is that of the atom at its site's listed position, with a row for each direction of the field. An element's sites are numbered in the structure's order.", "The remaining notes are on the crystal's structure and ground state.", "The crystal's structure is within 0.1 Å of space group P4/mnc.", "In our tests on five chlorides and bromides, the gap in r²SCAN with a U was up to 1.5 eV too narrow. We have tested no fluoride, whose gap may be several eV too narrow.", "r²SCAN+U can choose the wrong magnetic order, or give one to a crystal that really has none.", "With a U, an order of the d orbitals can distort a crystal far more than it really does."], "caution": "Some of these results are doubtful; see the notes after them.", "values": {"electronic_permittivity": 2.09, "refractive_index": 1.44, "principal_refractive_indices": [1.442, 1.445, 1.446], "birefringence": 0.004, "reflectance_below_the_gap": 0.033, "electronic_polarisability_Å3_per_formula_unit": 17.4, "electronic_permittivity_tensor": [[2.09, 0, 0], [0, 2.08, 0], [0, 0, 2.09]], "born_charges_e": [{"site": "Na1", "mean": 1.18, "tensor": [[1.28, -0.04, 0], [0.05, 1.28, 0], [0, 0, 0.99]]}, {"site": "Na2", "mean": 1.12, "tensor": [[1.16, 0, 0], [0, 0.98, 0.11], [0, 0.03, 1.22]]}, {"site": "Na3", "mean": 1.12, "tensor": [[0.98, 0, 0.12], [0, 1.16, 0], [0.04, 0, 1.22]]}, {"site": "V1", "mean": 3.12, "tensor": [[3.12, 0.23, 0], [-0.04, 3.07, 0], [0, 0, 3.15]]}, {"site": "V2", "mean": 3.13, "tensor": [[3.1, 0.03, 0], [-0.28, 3.1, 0], [0, 0, 3.2]]}, {"site": "V3", "mean": 3.2, "tensor": [[3.33, -0.06, 0], [0.49, 3.04, 0], [0, 0, 3.24]]}, {"site": "F1", "mean": -1.1, "tensor": [[-0.83, 0.03, 0], [0.04, -0.79, 0], [0, 0, -1.68]]}, {"site": "F2", "mean": -1.11, "tensor": [[-1.44, -0.7, 0], [-0.7, -1.31, 0], [0, 0, -0.59]]}, {"site": "F3", "mean": -1.08, "tensor": [[-1.35, 0.61, 0], [0.64, -1.31, 0], [0, 0, -0.56]]}, {"site": "F4", "mean": -1.07, "tensor": [[-0.88, -0.17, -0.23], [-0.19, -1.1, -0.36], [-0.26, -0.38, -1.22]]}, {"site": "F5", "mean": -1.07, "tensor": [[-1.09, 0.19, -0.37], [0.18, -0.89, 0.24], [-0.38, 0.27, -1.23]]}]}, "structure": {"cell": {"a": 10.284, "b": 10.331, "c": 10.342}, "sites": [["Na", "4e", 0.25, 0.25, 0], ["Na", "8g", 0.2199, 0, 0.25], ["Na", "8h", 0, 0.2786, 0.25], ["V", "4c", 0, 0, 0], ["V", "4d", 0, 0.5, 0], ["V", "4f", 0.25, 0.75, 0], ["F", "8k", 0.25, 0.25, 0.3156], ["F", "8l", 0.0789, 0.6767, 0], ["F", "8l", 0.1778, 0.9256, 0], ["F", "16m", 0.0711, 0.1141, 0.1282], ["F", "16m", 0.1125, 0.4274, 0.1283]], "relaxed_in": "r²SCAN+U (U = 1 eV on V)", "starting_structure": "a calculated one from the Materials Cloud three-dimensional crystals database, as copied in the data set Massive Atomic Diversity"}, "ground_state": {"method": "r²SCAN+U", "program": "dft", "energy_above_hull_meV_per_atom": 10, "magnetic_order": "antiferromagnetic", "kind_of_order_is_decided_in_this_method": false}, "notes_on_the_results": {"notes": ["The structure's stability wasn't tested in HSE06. In r²SCAN+U a vibration at Γ is imaginary, at 64i cm⁻¹.", "The remaining notes are on the crystal's structure and ground state.", "The crystal's relaxation began in space group P4/mnc with 44 atoms in the primitive cell, and didn't keep that symmetry.", "The magnetic order is undecided, since the lowest states are too close to rank with confidence."]}, "run_times": {"this_property": ["HSE06 single point (44 atoms, 8 k-points, spin-polarised): 19 min on 16 vCPUs (Intel Xeon).", "HSE06 DFPT permittivity and Born charges with their ground state (44 atoms, 8 k-points, further k-points of its own for the field's response, spin-polarised): 13 min on 32 vCPUs (AMD EPYC).", "Together these used 12 vCPU-hours."]}}